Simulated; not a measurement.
{"title": "Cd dissolved in IrO₂", "series": ["Cd in conducting borides, oxides and phosphides, between the sites", "Cd in conducting borides, oxides and phosphides, on a metal's site", "Cd in conducting borides, oxides and phosphides, on a non-metal's site", "Guests in IrO₂, between the sites", "Guests in IrO₂, on the Ir site", "Guests in IrO₂, on the O site"], "method": "Plane-wave PAW DFT in our DFT code, in a neutral periodic cell of the ideal crystal, of fixed size, at 0 K, with no zero-point energy or spin–orbit coupling. The learned potential PET-MAD-S 1.6 proposed starting structures, and gives none of the values. r²SCAN relaxed them with quicker settings: a 2×2×2 k-mesh, a smearing of 0.2 eV, coarser grids, larger cores for a host's late metals, and plane waves that fade out around 390 eV. r²SCAN's energies are single points at those structures, on a 5×5×5 mesh (interpolated from a coarser one) with that cutoff at 570 eV and a search for lower electronic and magnetic states, and are extrapolated from a smearing of 0.1 eV to none. PBEsol, RPBE and optB86b-vdW gave single points on the coarse mesh, with spin only where r²SCAN has moments and with those structures stretched to each one's own lattice, and take r²SCAN's correction for the mesh. As a second code, VASP repeated r²SCAN's single points on the coarse mesh, at 600 eV and with its own PAW datasets, and takes the same correction. It's left out where its run seems to have lost the guest's moment, or didn't converge.", "definitions": "A solution energy is that of putting one guest atom in the crystal, and is positive where that costs energy. The guest comes from hexagonal close-packed Cd. A removed host atom goes to a reservoir at either of two limits. Each is where the host meets that pure element (face-centred cubic Ir; O₂ gas) or, if that comes first, where the other element's vacancies cost nothing. Each method has its own limits, which are named as in r²SCAN. These are outer bounds, which ignore antisites, the host's other compounds and any that the guest would form. A relaxation volume is by how much the defect would swell the crystal at a fixed shape (which the bulk modulus also assumes), from the cell's pressure. The strain energy is roughly what that swelling would take off the solution energy, and hasn't been taken off. A route's highest saddle includes the making of any vacancy, and so is its activation energy in equilibrium, along its easiest direction. Routes and sites that aren't listed aren't compared, and may be lower.", "known_errors": "These solution energies haven't been checked against measurements. Interstitials' barriers in compounds haven't been checked against measurements. In compounds, activation energies were on average 51% off the measured ones, and 9 of 10 were too high. That misses our mark for the values. In tests, a final mesh 1.6 times as dense moved 9 solution energies by 0.03 eV on average (0.9% of their size, and 0.06 eV at most). Cells of twice the size moved 15 solution energies by 0.05 eV on average (1.4% of their size, and 0.19 eV at most). VASP in our DFT code's place moved 9 solution energies by 0.01 eV on average (0.3% of their size, and 0.03 eV at most).", "doubts": ["Some of these results are doubtful; see the notes after them."], "host": {"name": "IrO₂", "structure": "rutile", "space_group": "P4_2/mnm (136)", "r²SCAN lattice constants, Å": [4.488, 4.488, 3.161], "r²SCAN bulk modulus, GPa": 305, "supercell": "144 sites, at least 12.69 Å from their images", "formation energy, eV per atom": {"r²SCAN": -0.95, "PBEsol": -0.88, "RPBE": -0.61, "optB86b-vdW": -0.95, "r²SCAN in VASP": -0.96}, "r²SCAN mean Bader charges, e": {"Ir": 1.86, "O": -0.93}, "r²SCAN chemical potentials, in eV from the pure elements'": {"Ir-rich": {"Ir": 0.0, "O": -1.43}, "O-rich": {"Ir": -2.86, "O": 0.0}}}, "sites": {"on the Ir site": {"solution energy, eV": {"against pure Ir": {"r²SCAN": 0.87, "PBEsol": 0.74, "RPBE": 0.39, "optB86b-vdW": 0.69, "r²SCAN in VASP": 0.9}, "Ir-rich": {"r²SCAN": 0.87, "PBEsol": 0.74, "RPBE": 0.39, "optB86b-vdW": 0.69, "r²SCAN in VASP": 0.9}, "O-rich": {"r²SCAN": -1.99, "PBEsol": -1.91, "RPBE": -1.43, "optB86b-vdW": -2.15, "r²SCAN in VASP": -1.98}}, "agreement": "r²SCAN, PBEsol, RPBE and optB86b-vdW put its value against pure Ir from 0.39 to 0.87 eV, a spread of 55% of r²SCAN's value.", "in r²SCAN": {"guest's nearest atoms' distances, Å": {"O": [2.1, 2.1, 2.16, 2.16, 2.16, 2.16]}, "guest's Bader charge, e": 1.43, "guest's Bader volume, Å³": 12.1, "guest's moment, μB": 0.0, "relaxation volume, Å³": 7.5, "those distances in the perfect crystal, Å": {"O": [1.96, 1.96, 1.99, 1.99, 1.99, 1.99]}, "guest's distance from the site, Å": 0.0, "largest move of a host atom, Å": 0.17, "strain energy of the fixed cell, eV": 0.04, "atoms around the guest (x y z from it, Å)": "O 1.49 1.47 0.00; O -1.49 -1.48 0.00; O -0.90 0.91 -1.74; O -0.90 0.91 1.74; O 0.90 -0.91 1.74; O 0.90 -0.91 -1.74; Ir 0.00 0.00 -3.20; Ir 0.00 0.00 3.20; O -3.07 1.37 0.00; O -1.37 3.07 0.00; O 3.08 -1.37 0.00; O 1.37 -3.08 0.00"}}, "on the O site": {"solution energy, eV": {"against pure O": {"r²SCAN": 6.29, "PBEsol": 6.51, "RPBE": 5.8, "optB86b-vdW": 6.41, "r²SCAN in VASP": 6.32}, "Ir-rich": {"r²SCAN": 4.87, "PBEsol": 5.19, "RPBE": 4.89, "optB86b-vdW": 4.99, "r²SCAN in VASP": 4.88}, "O-rich": {"r²SCAN": 6.29, "PBEsol": 6.51, "RPBE": 5.8, "optB86b-vdW": 6.41, "r²SCAN in VASP": 6.32}}, "agreement": "r²SCAN, PBEsol, RPBE and optB86b-vdW put its value against pure O from 5.80 to 6.51 eV, a spread of 11% of r²SCAN's value.", "in r²SCAN": {"guest's nearest atoms' distances, Å": {"O": [2.16, 2.38, 2.38, 2.44, 2.44], "Ir": [2.4, 2.54, 2.54, 2.58]}, "guest's Bader charge, e": 0.83, "guest's Bader volume, Å³": 13.0, "guest's moment, μB": 0.0, "relaxation volume, Å³": 12.8, "those distances in the perfect crystal, Å": {"Ir": [1.96, 1.99, 1.99], "O": [2.43]}, "guest's distance from the site, Å": 1.27, "largest move of a host atom, Å": 0.27, "strain energy of the fixed cell, eV": 0.1, "atoms around the guest (x y z from it, Å)": "O -1.83 1.13 0.00; O 0.61 1.66 1.59; O 0.61 1.66 -1.60; Ir -0.41 -2.37 0.00; O -1.28 -1.35 1.58; O -1.28 -1.35 -1.58; Ir 1.99 0.17 1.56; Ir 1.99 0.17 -1.56; Ir -0.33 2.56 0.00; O 2.84 1.00 0.00; Ir -2.63 0.14 1.60; Ir -2.63 0.14 -1.60; O 1.06 -0.71 3.13; O 1.06 -0.71 -3.13; O 0.52 -3.04 1.59; O 0.52 -3.04 -1.59"}}, "added, as an interstitial": {"solution energy, eV": {"r²SCAN": 4.56, "PBEsol": 4.98, "RPBE": 4.84, "optB86b-vdW": 4.74, "r²SCAN in VASP": 4.59}, "agreement": "r²SCAN, PBEsol, RPBE and optB86b-vdW put it from 4.56 to 4.98 eV, a spread of 9% of r²SCAN's value.", "in r²SCAN": {"form": "The guest lies off the sites, 1.63 Å from the nearest.", "guest's nearest atoms' distances, Å": {"O": [2.09, 2.09, 2.35, 2.35, 2.35, 2.35], "Ir": [2.48, 2.48]}, "guest's Bader charge, e": 1.22, "guest's Bader volume, Å³": 10.9, "guest's moment, μB": 0.0, "relaxation volume, Å³": 14.8, "atoms around the guest (x y z from it, Å)": "O 1.21 1.70 0.00; O -1.21 -1.70 0.00; O -1.48 0.91 -1.58; O 1.48 -0.91 -1.58; O -1.48 0.91 1.58; O 1.48 -0.91 1.58; Ir 2.48 0.00 0.00; Ir -2.48 0.00 0.00; Ir 0.03 2.32 -1.60; Ir -0.03 -2.32 -1.60; Ir 0.03 2.32 1.60; Ir -0.03 -2.32 1.60; O 0.82 -3.15 0.00; O -0.82 3.15 0.00", "strain energy of the fixed cell, eV": 0.14}}}, "compared": {"Ir-rich": {"lowest of these sites": {"r²SCAN": "Ir site", "PBEsol": "Ir site", "RPBE": "Ir site", "optB86b-vdW": "Ir site", "r²SCAN in VASP": "Ir site"}, "each route's highest saddle over the guest on its lowest site, eV": {"as an interstitial": {"r²SCAN": 3.71, "PBEsol": 4.24, "RPBE": 4.44, "optB86b-vdW": 4.05, "r²SCAN in VASP": 3.71}, "by Ir vacancies": {"r²SCAN": 8.27, "PBEsol": 7.28, "RPBE": 6.04, "optB86b-vdW": 7.26, "r²SCAN in VASP": 8.28}}, "lowest of these routes": {"r²SCAN": "as an interstitial", "PBEsol": "as an interstitial", "RPBE": "as an interstitial", "optB86b-vdW": "as an interstitial", "r²SCAN in VASP": "as an interstitial"}}, "O-rich": {"lowest of these sites": {"r²SCAN": "Ir site", "PBEsol": "Ir site", "RPBE": "Ir site", "optB86b-vdW": "Ir site", "r²SCAN in VASP": "Ir site"}, "each route's highest saddle over the guest on its lowest site, eV": {"as an interstitial": {"r²SCAN": 6.57, "PBEsol": 6.89, "RPBE": 6.27, "optB86b-vdW": 6.89, "r²SCAN in VASP": 6.59}, "by Ir vacancies": {"r²SCAN": 5.41, "PBEsol": 4.62, "RPBE": 4.22, "optB86b-vdW": 4.42, "r²SCAN in VASP": 5.41}}, "lowest of these routes": {"r²SCAN": "by Ir vacancies", "PBEsol": "by Ir vacancies", "RPBE": "by Ir vacancies", "optB86b-vdW": "by Ir vacancies", "r²SCAN in VASP": "by Ir vacancies"}}}, "notes_on_the_results": {"doubts": ["The route as an interstitial has doubts, which its own record lists.", "The route by Ir vacancies has doubts, which its own record lists."]}, "run_times": ["r²SCAN relaxation of the perfect supercell, in our DFT code (144 atoms): 59 s on 16 vCPUs (AMD EPYC).", "r²SCAN single points at the full cutoff, on the fine mesh with a search for lower electronic states, and on the coarse mesh, in our DFT code (144 atoms): 539 s on 32 vCPUs (AMD EPYC).", "single points in PBEsol, RPBE, optB86b-vdW, in our DFT code (144 atoms): 159 s on 8 vCPUs (AMD EPYC).", "relaxations of a reference crystal or molecule in each functional, in our DFT code, 8 runs (1 to 6 atoms): 8 to 46 s each on 8 vCPUs (AMD EPYC, AMD EPYC 9755).", "a search for single sites' forms with the learned potential PET-MAD-S 1.6, which only proposes structures, 2 runs (144 atoms): 106 to 127 s each on 4 vCPUs (AMD EPYC, Intel Xeon).", "r²SCAN relaxations of one site, in our DFT code, 2 runs (144 atoms): 79 to 128 s each on 8 vCPUs (AMD EPYC 9755).", "r²SCAN single points at the full cutoff, on the fine mesh with a search for lower electronic states, and on the coarse mesh, in our DFT code, 6 runs (144 to 145 atoms): 48 to 63 s each on one H100.", "single points in PBEsol, RPBE, optB86b-vdW, in our DFT code, 3 runs (144 to 145 atoms): 11 to 30 s each on one H100.", "a search for forms and paths with the learned potential PET-MAD-S 1.6, which only proposes structures (145 atoms): 1,038 s on 8 vCPUs (Intel Xeon).", "a stretch of the search for the lowest path, which is many r²SCAN relaxations and elastic bands, in our DFT code (145 atoms): 490 s on one H100."]}